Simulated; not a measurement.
{"formula": "C6H4N2O6", "space_group": "P2_1/c", "property": "refractive index and optical absorption", "method": {"name": "r²SCAN+rVV10 by independent particles, moved to HSE06's gap, without excitons, local fields, phonons or spin–orbit coupling", "program": "dft", "known_error": "In our tests on three crystals of molecules or rare-gas atoms the refractive index was 6 to 9% too high, partly because their relaxed cells are denser than the measured ones."}, "notes": ["Local fields, which are strong in a molecule or a molecular ion, would lower the index most along its bonds, and can halve the birefringence, though they hardly changed a carbonate's.", "The onsets rest on HSE06's gap, which is too narrow in such crystals, and leave out excitons, which lower a real edge and so take back much of that error, or reverse it. In our two tests, that gap lay 0.3 and 0.4 eV above the measured edge of absorption.", "Coordinates of k are in the reciprocal axes of the conventional cell.", "The remaining notes are on the crystal's structure and ground state.", "In a crystal of molecules, the gap in r²SCAN+rVV10 was typically 35 to 45% narrower than by G₀W₀ in our tests."], "values": {"refractive_index_at_long_wavelengths": 1.95, "electronic_permittivity": 3.81, "refractive_index_at_589_nm": 2.08, "refractive_index_at_589_nm_by_polarisation": {"at 43° from c": 1.76, "along b": 1.94, "at 43° from a": 2.49}, "birefringence_at_long_wavelengths": 0.567, "birefringence_at_589_nm": 0.732, "abbe_number": 8.2, "onset_of_direct_absorption_at_1_per_μm_eV": 3.26, "onset_above_band_gap_eV": 0.04, "onset_of_direct_absorption_at_10_per_μm_eV": 3.44, "direct_absorption_at_589_nm_per_μm": 0, "efficiency_of_an_ideal_solar_cell_0.5_μm_thick_by_direct_absorption_percent": 2.5}, "structure": {"cell": {"a": 11.614, "b": 4.879, "c": 12.196, "beta": 89.78}, "sites": [["C", "4e", 0.1335, 0.1564, 0.4661], ["C", "4e", 0.1723, 0.2031, 0.0577], ["C", "4e", 0.1994, 0.569, 0.926], ["C", "4e", 0.2754, 0.2293, 0.6083], ["C", "4e", 0.3002, 0.6455, 0.9775], ["C", "4e", 0.3385, 0.5003, 0.0675], ["H", "4e", 0.024, 0.1279, 0.3535], ["H", "4e", 0.122, 0.0337, 0.0891], ["H", "4e", 0.35, 0.6842, 0.446], ["H", "4e", 0.3851, 0.1819, 0.2164], ["O", "4e", 0.0366, 0.2395, 0.4202], ["O", "4e", 0.0747, 0.6481, 0.7838], ["O", "4e", 0.2211, 0.5813, 0.3023], ["O", "4e", 0.3098, 0.1153, 0.1904], ["O", "4e", 0.4856, 0.0622, 0.6903], ["O", "4e", 0.4966, 0.7194, 0.5781], ["N", "4e", 0.1641, 0.722, 0.8324], ["N", "4e", 0.4458, 0.5802, 0.1144]], "relaxed_in": "r²SCAN+rVV10", "starting_structure": "a measured one from the Crystallography Open Database"}, "ground_state": {"method": "r²SCAN+rVV10", "program": "dft", "energy_above_hull_meV_per_atom": 518, "magnetic_order": "none"}, "notes_on_the_results": {"notes": ["Every transition is moved up by 0.84 eV, which makes the least direct gap 3.22 eV, as in HSE06. That is also its band gap.", "The transition across r²SCAN+rVV10's least direct gap, at a point near k = (0, 0.48, 0), is weak: its Kane energy 2|p|²/m is 0.05 eV, as a mean over polarisations. Several states lie at each end, and the Kane energy is summed over those at one end. The first transition at that point whose mean Kane energy is 1 eV or more lies 0.48 eV higher.", "Some polarisation reaches 1 per μm at 3.23 eV, and at 3.39 eV all of them do, a spread of 0.16 eV. The first polarisation lies at 40° from c and the last at 40° from c, 80° apart.", "Up to 10 eV, the mean ε₂, smoothed by 0.1 eV, has 6 peaks, of which the lowest in energy and the most prominent are 7.8 at 3.9 eV, 3.1 at 5.3 eV, 3.0 at 5.8 eV and 2.0 at 6.9 eV.", "The remaining notes are on the crystal's structure and ground state.", "Its volume ends 7% smaller than in the measured structure from which it began. The calculation leaves out thermal and zero-point expansion."]}, "run_times": {"this_property": ["HSE06 single point with band energies (72 atoms, 12 k-points, bands at 6 k-points): 43 s on 32 vCPUs (Intel Xeon).", "r²SCAN+rVV10 single point with independent-particle optics (72 atoms, 24 k-points, 12-point k-mesh for the optics, 318 bands, k·p interpolation between the k-points): 98 s on 16 vCPUs (Intel Xeon).", "r²SCAN+rVV10 single point with independent-particle optics (72 atoms, 24 k-points, 1 k-point for the optics, 93 empty bands): 52 s on 16 vCPUs (Intel Xeon).", "Together these used 63 vCPU-minutes."]}}